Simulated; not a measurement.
{"material": "amorphous B₂Ca₂O₅ on 4H-SiC", "family": "amorphous insulators on GaN and silicon carbide", "design": {"channel": "4H-SiC", "host": "B", "guest": "Ca", "share": 0.5, "nitrogen": 0}, "what": "one periodic stack of amorphous B₂Ca₂O₅ and 4H-SiC(0001), with two interfaces", "formula": "Ca26B26C120H24O77Si120", "method": "Quenched from the melt with the learned potential PET-MAD, and partly relaxed in r²SCAN with the channel's inner planes held. The barriers use this stack's line-up, HSE06 edges for the channel, and dielectric-dependent PBE0 edges for the vibrating glass. The channel is two mirrored halves, whose backs are capped with hydrogen and face each other across a gap.", "check_against_measurements": {"summary": "Barriers for holes were compared with 18 photoemission values from three groups, mostly of simple oxides on GaN. A change of insulator within one group's values was 0.63 eV off, against 1.03 eV for predicting no change, but among the metal oxides alone it was hardly better than predicting no change. Barriers for electrons failed the same check (1.6 eV off, no better than no change), and oxynitrides, the interface's own dipole and the other properties are unchecked.", "properties": {"barrier for holes": {"bar": "missed, with an error in a change of 0.63 eV, where 0.5 was allowed and predicting no change gives 1.03", "least_change_taken_as_resolved": "0.65 eV"}}, "failed": {"barrier for electrons": "an error in a change of 1.63 eV, against a bar of 0.50 and 1.60 for predicting no change"}}, "known_limit": "Against 12 measured cases on GaN and SiC, ten of this method's conduction edges were within about 0.8 eV, as often high as low. MgO's was about 3 eV too low, and that of an oxide of Al and Ti 1.5 eV too high. So a change in the barrier for electrons between insulators was no better than predicting none.", "caveats": ["By our own rule, a cell is partly crystallised if its cations' strongest Bragg peak is over half a perfect crystal's. Glassy ones have 0.15 to 0.4 of it, and some lie between.", "The hybrid's gaps of these glasses can miss those of real films by about 2 eV either way. Silica's is 9.9 eV against a measured 8.9 (Afanas'ev and Stesmans, 2000), and MgO's barriers on GaN are 2.3 eV for holes and 0.1 for electrons, against a measured 1.2 and 2.8 (Supardan and colleagues, 2019)."], "quench_ps": 13.8, "partly_crystallised": false, "strongest_bragg_peak_of_the_cations": 0.255, "barriers_ev": {"electrons": 1.63, "holes": 2.481}, "r2scan_gap_at_one_k_point_ev": 2.196, "largest_force_left_ev_angstrom": 0.134, "structure_from_learned_potential": {"lattice_angstrom": [[9.228, 5.328, 0.0], [-9.228, 5.328, 0.0], [0.0, 0.0, 47.963]], "sites_fractional": [["Si", 0.0013, 0.5006, 0.5731], ["Si", 0.1699, 0.8367, 0.569], ["Si", 0.0039, 0.9992, 0.5727], ["Si", 0.1654, 0.3332, 0.5641], ["Si", 0.3324, 0.6758, 0.5712], ["Si", 0.3385, 0.1721, 0.5703], ["Si", 0.5006, 0.4952, 0.5719], ["Si", 0.6669, 0.8326, 0.5733], ["Si", 0.4997, 0.9993, 0.57], ["Si", 0.67, 0.3321, 0.5746], ["Si", 0.837, 0.6658, 0.5752], ["Si", 0.8332, 0.1611, 0.5724], ["C", 0.1651, 0.6661, 0.5574], ["C", 0.3355, 0.005, 0.5571], ["C", 0.1695, 0.1683, 0.5579], ["C", 0.3343, 0.5037, 0.5602], ["C", 0.502, 0.8336, 0.5577], ["C", 0.505, 0.3346, 0.5581], ["C", 0.667, 0.6643, 0.5605], ["C", 0.8351, 0.9971, 0.5588], ["C", 0.6684, 0.1663, 0.5592], ["C", 0.8341, 0.4988, 0.5598], ["C", 0.0002, 0.8322, 0.5588], ["C", 0.9984, 0.3323, 0.5584], ["Si", 0.1657, 0.6665, 0.5186], ["Si", 0.334, 0.0013, 0.5183], ["Si", 0.1666, 0.166, 0.5181], ["Si", 0.3344, 0.5017, 0.5186], ["Si", 0.5008, 0.8337, 0.5188], ["Si", 0.5023, 0.3339, 0.519], ["Si", 0.6675, 0.6662, 0.5201], ["Si", 0.8328, 0.9987, 0.5195], ["Si", 0.6669, 0.1668, 0.5195], ["Si", 0.8331, 0.5001, 0.5201], ["Si", 0.9987, 0.8321, 0.5194], ["Si", 0.9987, 0.333, 0.5184], ["C", 0.1667, 0.5, 0.5059], ["C", 0.3333, 0.8333, 0.5059], ["C", 0.1667, 1.0, 0.5059], ["C", 0.3333, 0.3333, 0.5059], ["C", 0.5, 0.6667, 0.5059], ["C", 0.5, 0.1667, 0.5059], ["C", 0.6667, 0.5, 0.5059], ["C", 0.8333, 0.8333, 0.5059], ["C", 0.6667, 1.0, 0.5059], ["C", 0.8333, 0.3333, 0.5059], ["C", 0.0, 0.6667, 0.5059], ["C", 0.0, 0.1667, 0.5059], ["Si", 0.1667, 0.5, 0.4664], ["Si", 0.3333, 0.8333, 0.4664], ["Si", 0.1667, 1.0, 0.4664], ["Si", 0.3333, 0.3333, 0.4664], ["Si", 0.5, 0.6667, 0.4664], ["Si", 0.5, 0.1667, 0.4664], ["Si", 0.6667, 0.5, 0.4664], ["Si", 0.8333, 0.8333, 0.4664], ["Si", 0.6667, 1.0, 0.4664], ["Si", 0.8333, 0.3333, 0.4664], ["Si", 0.0, 0.6667, 0.4664], ["Si", 0.0, 0.1667, 0.4664], ["C", 0.1667, 0.6667, 0.4532], ["C", 0.3333, 0.0, 0.4532], ["C", 0.1667, 0.1667, 0.4532], ["C", 0.3333, 0.5, 0.4532], ["C", 0.5, 0.8333, 0.4532], ["C", 0.5, 0.3333, 0.4532], ["C", 0.6667, 0.6667, 0.4532], ["C", 0.8333, 0.0, 0.4532], ["C", 0.6667, 0.1667, 0.4532], ["C", 0.8333, 0.5, 0.4532], ["C", 0.0, 0.8333, 0.4532], ["C", 0.0, 0.3333, 0.4532], ["Si", 0.1667, 0.6667, 0.4139], ["Si", 0.3333, 0.0, 0.4139], ["Si", 0.1667, 0.1667, 0.4139], ["Si", 0.3333, 0.5, 0.4139], ["Si", 0.5, 0.8333, 0.4139], ["Si", 0.5, 0.3333, 0.4139], ["Si", 0.6667, 0.6667, 0.4139], ["Si", 0.8333, 0.0, 0.4139], ["Si", 0.6667, 0.1667, 0.4139], ["Si", 0.8333, 0.5, 0.4139], ["Si", 0.0, 0.8333, 0.4139], ["Si", 0.0, 0.3333, 0.4139], ["C", 1.0, 0.5, 0.4009], ["C", 0.1667, 0.8333, 0.4009], ["C", 0.0, 0.0, 0.4009], ["C", 0.1667, 0.3333, 0.4009], ["C", 0.3333, 0.6667, 0.4009], ["C", 0.3333, 0.1667, 0.4009], ["C", 0.5, 0.5, 0.4009], ["C", 0.6667, 0.8333, 0.4009], ["C", 0.5, 1.0, 0.4009], ["C", 0.6667, 0.3333, 0.4009], ["C", 0.8333, 0.6667, 0.4009], ["C", 0.8333, 0.1667, 0.4009], ["Si", 1.0, 0.5, 0.3614], ["Si", 0.1667, 0.8333, 0.3614], ["Si", 0.0, 0.0, 0.3614], ["Si", 0.1667, 0.3333, 0.3614], ["Si", 0.3333, 0.6667, 0.3614], ["Si", 0.3333, 0.1667, 0.3614], ["Si", 0.5, 0.5, 0.3614], ["Si", 0.6667, 0.8333, 0.3614], ["Si", 0.5, 1.0, 0.3614], ["Si", 0.6667, 0.3333, 0.3614], ["Si", 0.8333, 0.6667, 0.3614], ["Si", 0.8333, 0.1667, 0.3614], ["C", 0.1667, 0.6667, 0.3482], ["C", 0.3333, 0.0, 0.3482], ["C", 0.1667, 0.1667, 0.3482], ["C", 0.3333, 0.5, 0.3482], ["C", 0.5, 0.8333, 0.3482], ["C", 0.5, 0.3333, 0.3482], ["C", 0.6667, 0.6667, 0.3482], ["C", 0.8333, 0.0, 0.3482], ["C", 0.6667, 0.1667, 0.3482], ["C", 0.8333, 0.5, 0.3482], ["C", 0.0, 0.8333, 0.3482], ["C", 0.0, 0.3333, 0.3482], ["H", 0.1667, 0.6667, 0.3259], ["H", 0.3333, 0.0, 0.3259], ["H", 0.1667, 0.1667, 0.3259], ["H", 0.3333, 0.5, 0.3259], ["H", 0.5, 0.8333, 0.3259], ["H", 0.5, 0.3333, 0.3259], ["H", 0.6667, 0.6667, 0.3259], ["H", 0.8333, 0.0, 0.3259], ["H", 0.6667, 0.1667, 0.3259], ["H", 0.8333, 0.5, 0.3259], ["H", 0.0, 0.8333, 0.3259], ["H", 0.0, 0.3333, 0.3259], ["Si", 0.0026, 0.5004, 0.0007], ["Si", 0.1652, 0.8365, 0.999], ["Si", 0.9974, 0.0067, 0.0001], ["Si", 0.1648, 0.3391, 0.0008], ["Si", 0.3367, 0.6743, 0.0011], ["Si", 0.3286, 0.1669, 0.9994], ["Si", 0.4998, 0.4963, 0.0006], ["Si", 0.6679, 0.83, 0.0004], ["Si", 0.4957, 0.9969, 0.0007], ["Si", 0.6593, 0.3353, 0.9991], ["Si", 0.8303, 0.6732, 0.9986], ["Si", 0.8328, 0.1638, 0.0003], ["C", 0.1666, 0.6691, 0.0133], ["C", 0.3317, 0.0014, 0.0132], ["C", 0.1648, 0.1715, 0.0129], ["C", 0.3346, 0.504, 0.0123], ["C", 0.5038, 0.8359, 0.0137], ["C", 0.496, 0.3311, 0.0142], ["C", 0.6642, 0.664, 0.0137], ["C", 0.8298, 0.9985, 0.014], ["C", 0.6652, 0.1684, 0.0109], ["C", 0.8331, 0.5033, 0.0105], ["C", 0.9982, 0.8377, 0.0119], ["C", 0.997, 0.3329, 0.0139], ["Si", 0.1667, 0.6673, 0.0526], ["Si", 0.3329, 0.0003, 0.0524], ["Si", 0.1664, 0.1675, 0.0524], ["Si", 0.3337, 0.5007, 0.0524], ["Si", 0.5009, 0.8338, 0.0529], ["Si", 0.4992, 0.3326, 0.0528], ["Si", 0.6665, 0.6661, 0.0527], ["Si", 0.8327, 0.9995, 0.0529], ["Si", 0.6662, 0.1671, 0.0519], ["Si", 0.8331, 0.501, 0.0517], ["Si", 0.9996, 0.8342, 0.0519], ["Si", 0.9995, 0.333, 0.0529], ["C", 0.1667, 0.5, 0.0655], ["C", 0.3333, 0.8333, 0.0655], ["C", 0.1667, 1.0, 0.0655], ["C", 0.3333, 0.3333, 0.0655], ["C", 0.5, 0.6667, 0.0655], ["C", 0.5, 0.1667, 0.0655], ["C", 0.6667, 0.5, 0.0655], ["C", 0.8333, 0.8333, 0.0655], ["C", 0.6667, 1.0, 0.0655], ["C", 0.8333, 0.3333, 0.0655], ["C", 0.0, 0.6667, 0.0655], ["C", 0.0, 0.1667, 0.0655], ["Si", 0.1667, 0.5, 0.105], ["Si", 0.3333, 0.8333, 0.105], ["Si", 0.1667, 1.0, 0.105], ["Si", 0.3333, 0.3333, 0.105], ["Si", 0.5, 0.6667, 0.105], ["Si", 0.5, 0.1667, 0.105], ["Si", 0.6667, 0.5, 0.105], ["Si", 0.8333, 0.8333, 0.105], ["Si", 0.6667, 1.0, 0.105], ["Si", 0.8333, 0.3333, 0.105], ["Si", 0.0, 0.6667, 0.105], ["Si", 0.0, 0.1667, 0.105], ["C", 0.1667, 0.6667, 0.1181], ["C", 0.3333, 0.0, 0.1181], ["C", 0.1667, 0.1667, 0.1181], ["C", 0.3333, 0.5, 0.1181], ["C", 0.5, 0.8333, 0.1181], ["C", 0.5, 0.3333, 0.1181], ["C", 0.6667, 0.6667, 0.1181], ["C", 0.8333, 0.0, 0.1181], ["C", 0.6667, 0.1667, 0.1181], ["C", 0.8333, 0.5, 0.1181], ["C", 0.0, 0.8333, 0.1181], ["C", 0.0, 0.3333, 0.1181], ["Si", 0.1667, 0.6667, 0.1575], ["Si", 0.3333, 0.0, 0.1575], ["Si", 0.1667, 0.1667, 0.1575], ["Si", 0.3333, 0.5, 0.1575], ["Si", 0.5, 0.8333, 0.1575], ["Si", 0.5, 0.3333, 0.1575], ["Si", 0.6667, 0.6667, 0.1575], ["Si", 0.8333, 0.0, 0.1575], ["Si", 0.6667, 0.1667, 0.1575], ["Si", 0.8333, 0.5, 0.1575], ["Si", 0.0, 0.8333, 0.1575], ["Si", 0.0, 0.3333, 0.1575], ["C", 1.0, 0.5, 0.1705], ["C", 0.1667, 0.8333, 0.1705], ["C", 0.0, 0.0, 0.1705], ["C", 0.1667, 0.3333, 0.1705], ["C", 0.3333, 0.6667, 0.1705], ["C", 0.3333, 0.1667, 0.1705], ["C", 0.5, 0.5, 0.1705], ["C", 0.6667, 0.8333, 0.1705], ["C", 0.5, 1.0, 0.1705], ["C", 0.6667, 0.3333, 0.1705], ["C", 0.8333, 0.6667, 0.1705], ["C", 0.8333, 0.1667, 0.1705], ["Si", 1.0, 0.5, 0.21], ["Si", 0.1667, 0.8333, 0.21], ["Si", 0.0, 0.0, 0.21], ["Si", 0.1667, 0.3333, 0.21], ["Si", 0.3333, 0.6667, 0.21], ["Si", 0.3333, 0.1667, 0.21], ["Si", 0.5, 0.5, 0.21], ["Si", 0.6667, 0.8333, 0.21], ["Si", 0.5, 1.0, 0.21], ["Si", 0.6667, 0.3333, 0.21], ["Si", 0.8333, 0.6667, 0.21], ["Si", 0.8333, 0.1667, 0.21], ["C", 0.1667, 0.6667, 0.2231], ["C", 0.3333, 0.0, 0.2231], ["C", 0.1667, 0.1667, 0.2231], ["C", 0.3333, 0.5, 0.2231], ["C", 0.5, 0.8333, 0.2231], ["C", 0.5, 0.3333, 0.2231], ["C", 0.6667, 0.6667, 0.2231], ["C", 0.8333, 0.0, 0.2231], ["C", 0.6667, 0.1667, 0.2231], ["C", 0.8333, 0.5, 0.2231], ["C", 0.0, 0.8333, 0.2231], ["C", 0.0, 0.3333, 0.2231], ["H", 0.1667, 0.6667, 0.2454], ["H", 0.3333, 0.0, 0.2454], ["H", 0.1667, 0.1667, 0.2454], ["H", 0.3333, 0.5, 0.2454], ["H", 0.5, 0.8333, 0.2454], ["H", 0.5, 0.3333, 0.2454], ["H", 0.6667, 0.6667, 0.2454], ["H", 0.8333, 0.0, 0.2454], ["H", 0.6667, 0.1667, 0.2454], ["H", 0.8333, 0.5, 0.2454], ["H", 0.0, 0.8333, 0.2454], ["H", 0.0, 0.3333, 0.2454], ["O", 0.5961, 0.2981, 0.8664], ["Ca", 0.5739, 0.183, 0.7134], ["B", 0.0432, 0.076, 0.7857], ["O", 0.4701, 0.9767, 0.6038], ["B", 0.33, 0.851, 0.6142], ["B", 0.5388, 0.3827, 0.9522], ["O", 0.2051, 0.8457, 0.7671], ["O", 0.3784, 0.3464, 0.7582], ["O", 0.0585, 0.803, 0.8919], ["B", 0.1134, 0.4498, 0.9524], ["Ca", 0.4021, 0.6792, 0.903], ["O", 0.2461, 0.5978, 0.7175], ["O", 0.6775, 0.8148, 0.9662], ["O", 0.7292, 0.091, 0.7113], ["O", 0.4971, 0.345, 0.9257], ["O", 0.6, 0.4235, 0.8239], ["O", 0.86, 0.1729, 0.8686], ["Ca", 0.4677, 0.1156, 0.6408], ["O", 0.9617, 0.135, 0.925], ["B", 0.734, 0.7427, 0.9497], ["B", 0.3839, 0.8316, 0.9535], ["O", 0.1527, 0.6988, 0.8258], ["Ca", 0.8624, 0.5272, 0.8169], ["B", 0.4202, 0.3258, 0.6196], ["O", 0.0117, 0.9776, 0.8708], ["O", 0.1041, 0.5672, 0.6759], ["O", 0.0076, 0.4945, 0.6065], ["Ca", 0.6522, 0.506, 0.8919], ["Ca", 0.2185, 0.2498, 0.9258], ["O", 0.8527, 0.1249, 0.6668], ["Ca", 0.529, 0.6124, 0.8255], ["O", 0.8115, 0.6404, 0.7813], ["O", 0.2925, 0.4234, 0.8361], ["O", 0.1693, 0.8367, 0.9658], ["B", 0.7372, 0.7119, 0.7748], ["O", 0.3293, 0.8572, 0.6431], ["Ca", 0.8045, 0.9648, 0.8927], ["O", 0.1593, 0.3625, 0.9661], ["O", 0.4758, 0.9676, 0.9664], ["O", 0.8142, 0.6881, 0.9643], ["B", 0.9699, 0.5508, 0.6863], ["O", 0.4113, 0.467, 0.7], ["Ca", 0.7687, 0.9803, 0.748], ["Ca", 0.3616, 0.8034, 0.7938], ["B", 0.4436, 0.8853, 0.7294], ["O", 0.0279, 0.012, 0.6054], ["O", 0.5056, 0.4786, 0.9664], ["B", 0.1881, 0.6677, 0.8486], ["O", 0.3296, 0.7087, 0.6047], ["O", 0.2627, 0.5738, 0.7786], ["O", 0.938, 0.3629, 0.8351], ["O", 0.1502, 0.4921, 0.9262], ["O", 0.4462, 0.3198, 0.6464], ["O", 0.2946, 0.0939, 0.7552], ["O", 0.6903, 0.8178, 0.8537], ["Ca", 0.1891, 0.1782, 0.8491], ["Ca", 0.3896, 0.0751, 0.9323], ["O", 0.7078, 0.7854, 0.7949], ["B", 0.6648, 0.1148, 0.8015], ["O", 0.5737, 0.6415, 0.6653], ["O", 0.2076, 0.6308, 0.8727], ["O", 0.0027, 0.1222, 0.7636], ["B", 0.4652, 0.3732, 0.7032], ["B", 0.3342, 0.2273, 0.7424], ["O", 0.3211, 0.1715, 0.966], ["O", 0.6306, 0.3388, 0.9652], ["O", 0.9502, 0.5655, 0.7134], ["B", 0.4484, 0.5691, 0.6789], ["Ca", 0.8602, 0.9972, 0.6313], ["O", 0.6867, 0.7078, 0.7478], ["Ca", 0.082, 0.6831, 0.9304], ["B", 0.7867, 0.3064, 0.7686], ["O", 0.4772, 0.4627, 0.6063], ["B", 0.1897, 0.962, 0.7679], ["O", 0.3989, 0.1892, 0.835], ["B", 0.9304, 0.1058, 0.9519], ["B", 0.9455, 0.673, 0.8793], ["O", 0.3659, 0.2343, 0.7142], ["B", 0.7478, 0.1225, 0.6832], ["Ca", 0.4113, 0.579, 0.7456], ["O", 0.3478, 0.1951, 0.6046], ["O", 0.0257, 0.4943, 0.9664], ["Ca", 0.8882, 0.8669, 0.8285], ["O", 0.9063, 0.5531, 0.8956], ["O", 0.474, 0.8062, 0.8351], ["O", 0.8462, 0.6653, 0.6089], ["O", 0.5577, 0.8996, 0.8806], ["O", 0.8772, 0.528, 0.6646], ["O", 0.3491, 0.8331, 0.9268], ["O", 0.6637, 0.323, 0.6086], ["B", 0.5323, 0.3091, 0.8427], ["O", 0.6539, 0.1646, 0.6701], ["O", 0.6622, 0.8327, 0.6071], ["Ca", 0.1054, 0.6129, 0.7502], ["O", 0.6738, 0.3128, 0.7565], ["Ca", 0.4892, 0.7675, 0.6398], ["O", 0.2198, 0.3509, 0.883], ["O", 0.9182, 0.4205, 0.7746], ["O", 0.2162, 0.0541, 0.9011], ["O", 0.5208, 0.0596, 0.8006], ["Ca", 0.5068, 0.0511, 0.8521], ["Ca", 0.0593, 0.6819, 0.6345], ["O", 0.3487, 0.7012, 0.9669], ["O", 0.6027, 0.4093, 0.7002], ["Ca", 0.0958, 0.3636, 0.798], ["O", 0.8486, 0.1546, 0.9664], ["O", 0.4614, 0.5429, 0.8734], ["O", 0.0382, 0.1183, 0.8128], ["O", 0.7566, 0.1655, 0.7786], ["O", 0.3379, 0.5996, 0.6723], ["O", 0.841, 0.1627, 0.6057], ["Ca", 0.757, 0.5433, 0.7355], ["B", 0.5759, 0.8421, 0.8558], ["Ca", 0.0169, 0.3929, 0.8856], ["Ca", 0.8478, 0.3145, 0.6376], ["B", 0.0958, 0.9488, 0.8879], ["B", 0.2273, 0.588, 0.6901], ["O", 0.7147, 0.7318, 0.9222], ["O", 0.9889, 0.0314, 0.9663], ["Ca", 0.6781, 0.522, 0.6438], ["Ca", 0.4762, 0.2497, 0.7889], ["B", 0.8478, 0.2242, 0.8438], ["O", 0.8803, 0.6715, 0.855], ["B", 0.3238, 0.4426, 0.8642], ["O", 0.4012, 0.9403, 0.7115], ["O", 0.4959, 0.8422, 0.7488], ["O", 0.2006, 0.8474, 0.6026], ["O", 0.7232, 0.1268, 0.828], ["O", 0.0856, 0.9678, 0.7845]]}, "structure_after_r2scan": {"lattice_angstrom": [[9.228, 5.328, 0.0], [-9.228, 5.328, 0.0], [0.0, 0.0, 47.963]], "sites_fractional": [["Si", 0.0005, 0.4999, 0.573], ["Si", 0.1688, 0.8355, 0.5693], ["Si", 0.0023, 0.9987, 0.5727], ["Si", 0.1644, 0.3322, 0.5644], ["Si", 0.3317, 0.6743, 0.5709], ["Si", 0.3369, 0.1707, 0.5701], ["Si", 0.4994, 0.4941, 0.5718], ["Si", 0.6655, 0.8316, 0.5735], ["Si", 0.4985, 0.9981, 0.57], ["Si", 0.669, 0.3314, 0.5743], ["Si", 0.8364, 0.6652, 0.575], ["Si", 0.8324, 0.1613, 0.5723], ["C", 0.1644, 0.6654, 0.5574], ["C", 0.3343, 0.0037, 0.5572], ["C", 0.1682, 0.1672, 0.5578], ["C", 0.3337, 0.5027, 0.56], ["C", 0.5014, 0.833, 0.5577], ["C", 0.5039, 0.3336, 0.558], ["C", 0.6662, 0.6638, 0.5606], ["C", 0.8335, 0.9966, 0.5589], ["C", 0.6671, 0.1655, 0.5592], ["C", 0.8335, 0.4984, 0.5598], ["C", 0.9997, 0.8318, 0.5589], ["C", 0.998, 0.3319, 0.5584], ["Si", 0.1655, 0.6663, 0.5187], ["Si", 0.3339, 0.0012, 0.5184], ["Si", 0.1664, 0.1659, 0.5181], ["Si", 0.334, 0.5013, 0.5185], ["Si", 0.5008, 0.8337, 0.5189], ["Si", 0.5022, 0.3337, 0.519], ["Si", 0.6673, 0.666, 0.5202], ["Si", 0.8325, 0.9984, 0.5197], ["Si", 0.6666, 0.1664, 0.5195], ["Si", 0.8331, 0.5001, 0.5201], ["Si", 0.9987, 0.832, 0.5195], ["Si", 0.9987, 0.3329, 0.5185], ["C", 0.1667, 0.5, 0.5059], ["C", 0.3333, 0.8333, 0.5059], ["C", 0.1667, 1.0, 0.5059], ["C", 0.3333, 0.3333, 0.5059], ["C", 0.5, 0.6667, 0.5059], ["C", 0.5, 0.1667, 0.5059], ["C", 0.6667, 0.5, 0.5059], ["C", 0.8333, 0.8333, 0.5059], ["C", 0.6667, 1.0, 0.5059], ["C", 0.8333, 0.3333, 0.5059], ["C", 0.0, 0.6667, 0.5059], ["C", 0.0, 0.1667, 0.5059], ["Si", 0.1667, 0.5, 0.4664], ["Si", 0.3333, 0.8333, 0.4664], ["Si", 0.1667, 1.0, 0.4664], ["Si", 0.3333, 0.3333, 0.4664], ["Si", 0.5, 0.6667, 0.4664], ["Si", 0.5, 0.1667, 0.4664], ["Si", 0.6667, 0.5, 0.4664], ["Si", 0.8333, 0.8333, 0.4664], ["Si", 0.6667, 1.0, 0.4664], ["Si", 0.8333, 0.3333, 0.4664], ["Si", 0.0, 0.6667, 0.4664], ["Si", 0.0, 0.1667, 0.4664], ["C", 0.1667, 0.6667, 0.4532], ["C", 0.3333, 0.0, 0.4532], ["C", 0.1667, 0.1667, 0.4532], ["C", 0.3333, 0.5, 0.4532], ["C", 0.5, 0.8333, 0.4532], ["C", 0.5, 0.3333, 0.4532], ["C", 0.6667, 0.6667, 0.4532], ["C", 0.8333, 0.0, 0.4532], ["C", 0.6667, 0.1667, 0.4532], ["C", 0.8333, 0.5, 0.4532], ["C", 0.0, 0.8333, 0.4532], ["C", 0.0, 0.3333, 0.4532], ["Si", 0.1667, 0.6667, 0.4139], ["Si", 0.3333, 0.0, 0.4139], ["Si", 0.1667, 0.1667, 0.4139], ["Si", 0.3333, 0.5, 0.4139], ["Si", 0.5, 0.8333, 0.4139], ["Si", 0.5, 0.3333, 0.4139], ["Si", 0.6667, 0.6667, 0.4139], ["Si", 0.8333, 0.0, 0.4139], ["Si", 0.6667, 0.1667, 0.4139], ["Si", 0.8333, 0.5, 0.4139], ["Si", 0.0, 0.8333, 0.4139], ["Si", 0.0, 0.3333, 0.4139], ["C", 1.0, 0.5, 0.4009], ["C", 0.1667, 0.8333, 0.4009], ["C", 0.0, 0.0, 0.4009], ["C", 0.1667, 0.3333, 0.4009], ["C", 0.3333, 0.6667, 0.4009], ["C", 0.3333, 0.1667, 0.4009], ["C", 0.5, 0.5, 0.4009], ["C", 0.6667, 0.8333, 0.4009], ["C", 0.5, 1.0, 0.4009], ["C", 0.6667, 0.3333, 0.4009], ["C", 0.8333, 0.6667, 0.4009], ["C", 0.8333, 0.1667, 0.4009], ["Si", 1.0, 0.5, 0.3614], ["Si", 0.1667, 0.8333, 0.3614], ["Si", 0.0, 0.0, 0.3614], ["Si", 0.1667, 0.3333, 0.3614], ["Si", 0.3333, 0.6667, 0.3614], ["Si", 0.3333, 0.1667, 0.3614], ["Si", 0.5, 0.5, 0.3614], ["Si", 0.6667, 0.8333, 0.3614], ["Si", 0.5, 1.0, 0.3614], ["Si", 0.6667, 0.3333, 0.3614], ["Si", 0.8333, 0.6667, 0.3614], ["Si", 0.8333, 0.1667, 0.3614], ["C", 0.1667, 0.6667, 0.3482], ["C", 0.3333, 0.0, 0.3482], ["C", 0.1667, 0.1667, 0.3482], ["C", 0.3333, 0.5, 0.3482], ["C", 0.5, 0.8333, 0.3482], ["C", 0.5, 0.3333, 0.3482], ["C", 0.6667, 0.6667, 0.3482], ["C", 0.8333, 0.0, 0.3482], ["C", 0.6667, 0.1667, 0.3482], ["C", 0.8333, 0.5, 0.3482], ["C", 0.0, 0.8333, 0.3482], ["C", 0.0, 0.3333, 0.3482], ["H", 0.1667, 0.6667, 0.3259], ["H", 0.3333, 0.0, 0.3259], ["H", 0.1667, 0.1667, 0.3259], ["H", 0.3333, 0.5, 0.3259], ["H", 0.5, 0.8333, 0.3259], ["H", 0.5, 0.3333, 0.3259], ["H", 0.6667, 0.6667, 0.3259], ["H", 0.8333, 0.0, 0.3259], ["H", 0.6667, 0.1667, 0.3259], ["H", 0.8333, 0.5, 0.3259], ["H", 0.0, 0.8333, 0.3259], ["H", 0.0, 0.3333, 0.3259], ["Si", 0.0038, 0.4982, 0.0004], ["Si", 0.1651, 0.8332, 0.9982], ["Si", 0.9977, 0.0051, 0.9997], ["Si", 0.1651, 0.3354, 0.0013], ["Si", 0.3368, 0.6729, 0.001], ["Si", 0.3297, 0.1637, 0.999], ["Si", 0.4992, 0.4947, 0.0008], ["Si", 0.6671, 0.8286, 0.0005], ["Si", 0.4963, 0.9959, 0.0006], ["Si", 0.6603, 0.3342, 0.9991], ["Si", 0.8299, 0.6715, 0.9983], ["Si", 0.8326, 0.1625, 0.0001], ["C", 0.1666, 0.6669, 0.0132], ["C", 0.3315, 0.9986, 0.0129], ["C", 0.1658, 0.1686, 0.0128], ["C", 0.3344, 0.5025, 0.0123], ["C", 0.5037, 0.8346, 0.0138], ["C", 0.4962, 0.3295, 0.0141], ["C", 0.6639, 0.6626, 0.0137], ["C", 0.8301, 0.9972, 0.0138], ["C", 0.6656, 0.1674, 0.0109], ["C", 0.8342, 0.5021, 0.0102], ["C", 0.9985, 0.8361, 0.0114], ["C", 0.997, 0.3307, 0.0139], ["Si", 0.1667, 0.667, 0.0524], ["Si", 0.3327, 0.9997, 0.0521], ["Si", 0.1666, 0.1668, 0.0523], ["Si", 0.3338, 0.5006, 0.0524], ["Si", 0.5008, 0.8336, 0.0528], ["Si", 0.4991, 0.3322, 0.0527], ["Si", 0.6664, 0.6659, 0.0526], ["Si", 0.8327, 0.9992, 0.0527], ["Si", 0.6662, 0.1668, 0.0519], ["Si", 0.8335, 0.5009, 0.0515], ["Si", 0.9997, 0.8339, 0.0516], ["Si", 0.9993, 0.3325, 0.0528], ["C", 0.1667, 0.5, 0.0655], ["C", 0.3333, 0.8333, 0.0655], ["C", 0.1667, 1.0, 0.0655], ["C", 0.3333, 0.3333, 0.0655], ["C", 0.5, 0.6667, 0.0655], ["C", 0.5, 0.1667, 0.0655], ["C", 0.6667, 0.5, 0.0655], ["C", 0.8333, 0.8333, 0.0655], ["C", 0.6667, 1.0, 0.0655], ["C", 0.8333, 0.3333, 0.0655], ["C", 0.0, 0.6667, 0.0655], ["C", 0.0, 0.1667, 0.0655], ["Si", 0.1667, 0.5, 0.105], ["Si", 0.3333, 0.8333, 0.105], ["Si", 0.1667, 1.0, 0.105], ["Si", 0.3333, 0.3333, 0.105], ["Si", 0.5, 0.6667, 0.105], ["Si", 0.5, 0.1667, 0.105], ["Si", 0.6667, 0.5, 0.105], ["Si", 0.8333, 0.8333, 0.105], ["Si", 0.6667, 1.0, 0.105], ["Si", 0.8333, 0.3333, 0.105], ["Si", 0.0, 0.6667, 0.105], ["Si", 0.0, 0.1667, 0.105], ["C", 0.1667, 0.6667, 0.1181], ["C", 0.3333, 0.0, 0.1181], ["C", 0.1667, 0.1667, 0.1181], ["C", 0.3333, 0.5, 0.1181], ["C", 0.5, 0.8333, 0.1181], ["C", 0.5, 0.3333, 0.1181], ["C", 0.6667, 0.6667, 0.1181], ["C", 0.8333, 0.0, 0.1181], ["C", 0.6667, 0.1667, 0.1181], ["C", 0.8333, 0.5, 0.1181], ["C", 0.0, 0.8333, 0.1181], ["C", 0.0, 0.3333, 0.1181], ["Si", 0.1667, 0.6667, 0.1575], ["Si", 0.3333, 0.0, 0.1575], ["Si", 0.1667, 0.1667, 0.1575], ["Si", 0.3333, 0.5, 0.1575], ["Si", 0.5, 0.8333, 0.1575], ["Si", 0.5, 0.3333, 0.1575], ["Si", 0.6667, 0.6667, 0.1575], ["Si", 0.8333, 0.0, 0.1575], ["Si", 0.6667, 0.1667, 0.1575], ["Si", 0.8333, 0.5, 0.1575], ["Si", 0.0, 0.8333, 0.1575], ["Si", 0.0, 0.3333, 0.1575], ["C", 1.0, 0.5, 0.1705], ["C", 0.1667, 0.8333, 0.1705], ["C", 0.0, 0.0, 0.1705], ["C", 0.1667, 0.3333, 0.1705], ["C", 0.3333, 0.6667, 0.1705], ["C", 0.3333, 0.1667, 0.1705], ["C", 0.5, 0.5, 0.1705], ["C", 0.6667, 0.8333, 0.1705], ["C", 0.5, 1.0, 0.1705], ["C", 0.6667, 0.3333, 0.1705], ["C", 0.8333, 0.6667, 0.1705], ["C", 0.8333, 0.1667, 0.1705], ["Si", 1.0, 0.5, 0.21], ["Si", 0.1667, 0.8333, 0.21], ["Si", 0.0, 0.0, 0.21], ["Si", 0.1667, 0.3333, 0.21], ["Si", 0.3333, 0.6667, 0.21], ["Si", 0.3333, 0.1667, 0.21], ["Si", 0.5, 0.5, 0.21], ["Si", 0.6667, 0.8333, 0.21], ["Si", 0.5, 1.0, 0.21], ["Si", 0.6667, 0.3333, 0.21], ["Si", 0.8333, 0.6667, 0.21], ["Si", 0.8333, 0.1667, 0.21], ["C", 0.1667, 0.6667, 0.2231], ["C", 0.3333, 0.0, 0.2231], ["C", 0.1667, 0.1667, 0.2231], ["C", 0.3333, 0.5, 0.2231], ["C", 0.5, 0.8333, 0.2231], ["C", 0.5, 0.3333, 0.2231], ["C", 0.6667, 0.6667, 0.2231], ["C", 0.8333, 0.0, 0.2231], ["C", 0.6667, 0.1667, 0.2231], ["C", 0.8333, 0.5, 0.2231], ["C", 0.0, 0.8333, 0.2231], ["C", 0.0, 0.3333, 0.2231], ["H", 0.1667, 0.6667, 0.2454], ["H", 0.3333, 0.0, 0.2454], ["H", 0.1667, 0.1667, 0.2454], ["H", 0.3333, 0.5, 0.2454], ["H", 0.5, 0.8333, 0.2454], ["H", 0.5, 0.3333, 0.2454], ["H", 0.6667, 0.6667, 0.2454], ["H", 0.8333, 0.0, 0.2454], ["H", 0.6667, 0.1667, 0.2454], ["H", 0.8333, 0.5, 0.2454], ["H", 0.0, 0.8333, 0.2454], ["H", 0.0, 0.3333, 0.2454], ["O", 0.5739, 0.2402, 0.8744], ["Ca", 0.554, 0.1654, 0.7147], ["B", 0.0464, 0.0615, 0.7838], ["O", 0.468, 0.9744, 0.6038], ["B", 0.3294, 0.8468, 0.6143], ["B", 0.538, 0.3801, 0.9527], ["O", 0.1987, 0.825, 0.7695], ["O", 0.3576, 0.3222, 0.7641], ["O", 0.0753, 0.7814, 0.8916], ["B", 0.1155, 0.4393, 0.9528], ["Ca", 0.4403, 0.6665, 0.9072], ["O", 0.2374, 0.584, 0.7184], ["O", 0.6732, 0.8121, 0.9662], ["O", 0.7271, 0.097, 0.7123], ["O", 0.4974, 0.3423, 0.926], ["O", 0.5966, 0.3736, 0.8319], ["O", 0.9058, 0.1549, 0.8645], ["Ca", 0.4663, 0.1128, 0.6401], ["O", 0.9562, 0.1294, 0.9243], ["B", 0.7252, 0.7354, 0.9502], ["B", 0.3979, 0.8331, 0.9529], ["O", 0.2446, 0.7865, 0.8377], ["Ca", 0.8385, 0.4898, 0.8198], ["B", 0.4197, 0.3235, 0.6195], ["O", 0.0132, 0.9454, 0.8715], ["O", 0.0946, 0.5615, 0.6773], ["O", 0.0061, 0.4937, 0.6065], ["Ca", 0.6606, 0.4772, 0.8925], ["Ca", 0.2145, 0.2281, 0.9285], ["O", 0.8433, 0.1259, 0.6669], ["Ca", 0.5469, 0.5738, 0.8277], ["O", 0.7556, 0.6335, 0.7975], ["O", 0.3051, 0.3984, 0.8378], ["O", 0.169, 0.8281, 0.9651], ["B", 0.7222, 0.7181, 0.7794], ["O", 0.329, 0.8517, 0.6433], ["Ca", 0.8159, 0.9455, 0.8914], ["O", 0.1586, 0.351, 0.9665], ["O", 0.4814, 0.9686, 0.9661], ["O", 0.809, 0.6849, 0.9641], ["B", 0.9605, 0.5489, 0.6874], ["O", 0.3992, 0.454, 0.7015], ["Ca", 0.7808, 0.0054, 0.7511], ["Ca", 0.3682, 0.7869, 0.7949], ["B", 0.4361, 0.8659, 0.7307], ["O", 0.0234, 0.0113, 0.6054], ["O", 0.5028, 0.4751, 0.9665], ["B", 0.2414, 0.696, 0.8551], ["O", 0.3291, 0.7056, 0.6045], ["O", 0.2459, 0.5556, 0.7801], ["O", 0.9446, 0.3467, 0.8338], ["O", 0.1579, 0.481, 0.9267], ["O", 0.4469, 0.3175, 0.6463], ["O", 0.292, 0.0747, 0.7577], ["O", 0.7085, 0.7878, 0.8524], ["Ca", 0.1831, 0.154, 0.8533], ["Ca", 0.4129, 0.083, 0.9301], ["O", 0.7609, 0.8552, 0.7874], ["B", 0.668, 0.1062, 0.8051], ["O", 0.5615, 0.6277, 0.6666], ["O", 0.2327, 0.6106, 0.8742], ["O", 0.0153, 0.1402, 0.7664], ["B", 0.4554, 0.3639, 0.7071], ["B", 0.3239, 0.2109, 0.7468], ["O", 0.3258, 0.1646, 0.9655], ["O", 0.6318, 0.3379, 0.9651], ["O", 0.9388, 0.5633, 0.7144], ["B", 0.436, 0.555, 0.6801], ["Ca", 0.8578, 0.0002, 0.6315], ["O", 0.6471, 0.6547, 0.7552], ["Ca", 0.1073, 0.6748, 0.9302], ["B", 0.7596, 0.3001, 0.7705], ["O", 0.475, 0.4605, 0.6063], ["B", 0.1781, 0.9382, 0.7671], ["O", 0.3865, 0.1455, 0.8405], ["B", 0.9268, 0.1031, 0.9515], ["B", 0.9606, 0.6515, 0.8793], ["O", 0.3544, 0.2261, 0.7184], ["B", 0.7414, 0.1256, 0.684], ["Ca", 0.3968, 0.5553, 0.7474], ["O", 0.3464, 0.1932, 0.6046], ["O", 0.0301, 0.4883, 0.9661], ["Ca", 0.902, 0.8453, 0.826], ["O", 0.9178, 0.5318, 0.8958], ["O", 0.4947, 0.7692, 0.8325], ["O", 0.8454, 0.664, 0.6087], ["O", 0.5718, 0.8686, 0.8782], ["O", 0.8714, 0.529, 0.6651], ["O", 0.3726, 0.833, 0.9256], ["O", 0.6618, 0.3225, 0.6083], ["B", 0.5188, 0.2564, 0.85], ["O", 0.6451, 0.1652, 0.6713], ["O", 0.6595, 0.8309, 0.6074], ["Ca", 0.0954, 0.5947, 0.7511], ["O", 0.6335, 0.2794, 0.7594], ["Ca", 0.4815, 0.7542, 0.6401], ["O", 0.2342, 0.3362, 0.8853], ["O", 0.8777, 0.4337, 0.773], ["O", 0.2159, 0.0346, 0.9025], ["O", 0.5234, 0.0394, 0.803], ["Ca", 0.4843, 0.9944, 0.8527], ["Ca", 0.0586, 0.6789, 0.6349], ["O", 0.3527, 0.7006, 0.9665], ["O", 0.5926, 0.399, 0.705], ["Ca", 0.1223, 0.3416, 0.8007], ["O", 0.8459, 0.152, 0.966], ["O", 0.4769, 0.5221, 0.8745], ["O", 0.0753, 0.0943, 0.8117], ["O", 0.7632, 0.1791, 0.7829], ["O", 0.3243, 0.5833, 0.6729], ["O", 0.8397, 0.1639, 0.6057], ["Ca", 0.7438, 0.5192, 0.7409], ["B", 0.5927, 0.81, 0.8538], ["Ca", 0.0335, 0.3764, 0.8861], ["Ca", 0.8431, 0.3143, 0.6375], ["B", 0.1026, 0.9244, 0.8887], ["B", 0.2164, 0.5758, 0.6911], ["O", 0.6968, 0.7183, 0.9227], ["O", 0.9896, 0.0317, 0.9657], ["Ca", 0.6759, 0.5231, 0.6428], ["Ca", 0.4502, 0.2119, 0.7948], ["B", 0.8647, 0.2069, 0.843], ["O", 0.8993, 0.6496, 0.8546], ["B", 0.3379, 0.4232, 0.8661], ["O", 0.3921, 0.9198, 0.7128], ["O", 0.4919, 0.8251, 0.7497], ["O", 0.1991, 0.8435, 0.603], ["O", 0.7252, 0.1117, 0.8312], ["O", 0.0524, 0.9349, 0.7753]]}, "definitions": "The barrier for holes is the channel's valence edge less the insulator's, and that for electrons is the insulator's conduction edge less the channel's. By our own rule, the glass's valence edge passes over one filled level for every 20 anions, which in oxides usually puts it 0.2 to 0.7 eV under the highest, and with nitrogen can put it further. Its conduction edge passes over up to as many empty levels that are spread over fewer than ten atoms.", "run_times": ["r²SCAN and HSE06 on the channel's crystal (8 atoms): 8 s on 16 vCPUs (Intel Xeon).", "melt, quench and vibrations of the glass with PET-MAD, 6 runs (126 atoms): 2,785 to 2,914 s each on 4 vCPUs (AMD EPYC).", "r²SCAN relaxation of the glass in the DFT code, 6 runs (126 atoms): 351 to 1,269 s each on 16 vCPUs (AMD EPYC).", "levels of the glass in the DFT code, once with HSE06 and twice with dielectric-dependent PBE0, 6 runs (126 atoms): 346 to 601 s each on 16 vCPUs (AMD EPYC, Intel Xeon).", "melt and quench of the insulator on the channel with PET-MAD, 10 runs (297 atoms): 1,559 to 2,600 s each on 16 vCPUs (AMD EPYC).", "r²SCAN relaxation of the stack in the DFT code, 10 runs (393 atoms): 287 to 951 s each on 16 vCPUs (AMD EPYC, Intel Xeon)."]}